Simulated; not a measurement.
{"formula": "RbAuF6", "space_group": "R-3", "property": "phonon spectrum", "method": {"name": "harmonic phonons by finite displacements in r²SCAN", "program": "The DFT code for the forces and phonopy 4.13 for the interpolation, with our own scripts for the force constants and sums", "known_error": "In our tests of r²SCAN on insulators without moments, the highest optical frequency at Γ, without any longitudinal shift, was typically 1.3% from the measured one (91 crystals) and the entropy at 298 K 1.2% (62), with nine in ten within about 6 and 4%, but one soft polar mode was 30% too low."}, "notes": ["The force constants are from frozen waves at 6 distinct wavevectors, on a superlattice that is at least 13 Å across.", "The LO–TO splitting is from Born charges and ε∞ found by perturbation theory with r²SCAN.", "The optical frequencies at Γ are without the shift of the longitudinal modes.", "The sums over the modes are given whether or not the crystal survives to each temperature, and leave out anharmonicity and thermal expansion.", "An instability between the calculated wavevectors could be missed, as could a weak one to a uniform strain.", "The Debye temperature is that of a Debye spectrum with the same mean frequency, and can lie far from the usual one, which rests on the sound waves.", "Wavevectors q are in the reciprocal axes of the conventional cell. After ≡ comes the shortest equivalent one.", "The values leave out spin–orbit coupling.", "The remaining notes are on the crystal's structure and ground state.", "In our tests on compounds of Rh, Ir, Pd, Pt or Au with oxygen or a halogen, the gap in r²SCAN was typically 30 to 50% narrower than HSE06's, which may itself be too wide."], "caution": "Some of these results are doubtful; see the notes after them.", "structure": {"cell": {"a": 7.623, "c": 7.556}, "sites": [["Rb", "3a", 0, 0, 0], ["Au", "3b", 0, 0, 0.5], ["F", "18f", 0.0558, 0.2234, 0.6505]], "relaxed_in": "r²SCAN", "starting_structure": "a calculated one from the Materials Cloud three-dimensional crystals database, as copied in the data set Massive Atomic Diversity"}, "values": {"has_imaginary_modes": false, "highest_frequency_cm-1": 658, "optical_frequencies_at_gamma_cm-1": [74, 74, 83, 88, 91, 91, 208, 219, 219, 232, 243, 243, 266, 266, 285, 591, 591, 597, 623, 623, 623], "highest_longitudinal_frequency_at_gamma_cm-1": 658, "frequencies_at_zone_boundary_cm-1": {"q = (0, 1/2, 1)": [28, 46, 52, 68, 68, 80, 82, 85, 90, 195, 218, 220, 232, 239, 246, 268, 278, 285, 591, 593, 596, 619, 636, 642], "q = (1/2, 0, 1/2)": [40, 45, 48, 58, 65, 77, 81, 98, 100, 205, 210, 222, 232, 240, 247, 264, 275, 288, 591, 591, 596, 620, 626, 657], "q = (0, 0, 3/2) ≡ (0, 1, 1/2)": [51, 62, 62, 63, 63, 78, 78, 82, 86, 199, 199, 218, 234, 242, 242, 276, 276, 291, 592, 592, 596, 627, 627, 634]}, "dispersion_cm-1": {"(ζ, 0, 0)": {"ζ = 0": [0, 0, 0, 74, 83, 88, 91, 91, 95, 208, 219, 219, 232, 243, 244, 266, 270, 285, 591, 591, 597, 623, 623, 655], "ζ = 3/8*": [16, 29, 46, 67, 72, 83, 89, 92, 93, 209, 211, 215, 234, 243, 245, 269, 273, 285, 589, 592, 597, 622, 628, 649], "ζ = 3/4*": [30, 50, 53, 58, 71, 76, 85, 89, 91, 201, 208, 219, 234, 242, 244, 272, 276, 285, 590, 593, 596, 624, 636, 641], "ζ = 9/8*": [32, 47, 50, 62, 71, 80, 84, 86, 90, 200, 207, 220, 235, 241, 244, 273, 276, 285, 591, 592, 595, 627, 635, 641], "ζ = 3/2": [28, 46, 52, 68, 68, 80, 82, 85, 90, 195, 218, 220, 232, 239, 246, 268, 278, 285, 591, 593, 596, 619, 636, 642]}, "(ζ, ζ, 0)": {"ζ = 0": [0, 0, 0, 74, 83, 88, 91, 91, 95, 208, 219, 219, 232, 243, 244, 266, 270, 285, 591, 591, 597, 623, 623, 655], "ζ = 1/6*": [12, 21, 38, 69, 76, 87, 88, 89, 96, 210, 211, 217, 234, 243, 245, 268, 272, 285, 589, 592, 597, 622, 627, 651], "ζ = 1/4*": [19, 30, 52, 66, 70, 85, 86, 90, 94, 205, 213, 217, 234, 243, 245, 268, 274, 285, 589, 592, 597, 621, 630, 648], "ζ = 1/3*": [24, 39, 56, 63, 70, 80, 84, 90, 91, 200, 216, 217, 233, 241, 246, 268, 276, 285, 589, 593, 596, 620, 633, 645], "ζ = 1/2": [28, 46, 52, 68, 68, 80, 82, 85, 90, 195, 218, 220, 232, 239, 246, 268, 278, 285, 591, 593, 596, 619, 636, 642]}, "(0, 0, ζ)": {"ζ = 0": [0, 0, 0, 74, 74, 83, 91, 91, 109, 208, 219, 219, 232, 243, 243, 266, 266, 290, 591, 591, 597, 623, 623, 658], "ζ = 3/8*": [11, 11, 40, 71, 71, 83, 93, 93, 97, 209, 215, 215, 233, 244, 244, 268, 268, 290, 591, 591, 598, 628, 628, 655], "ζ = 3/4": [34, 34, 43, 68, 68, 82, 89, 89, 89, 208, 208, 215, 235, 243, 243, 272, 272, 286, 591, 591, 596, 632, 632, 648], "ζ = 9/8*": [36, 53, 53, 67, 67, 81, 81, 85, 88, 202, 202, 220, 235, 242, 242, 275, 275, 287, 592, 592, 595, 630, 630, 639], "ζ = 3/2": [51, 62, 62, 63, 63, 78, 78, 82, 86, 199, 199, 218, 234, 242, 242, 276, 276, 291, 592, 592, 596, 627, 627, 634]}}, "density_of_states": {"bin_width_cm-1": 40, "percent_of_modes": [5, 19, 14, 0, 1, 16, 16, 4, 0, 0, 0, 0, 0, 0, 12, 9, 3]}, "mean_frequency_cm-1": 269, "mean_frequency_by_element_cm-1": {"Rb": 74, "Au": 191, "F": 315}, "debye_temperature_of_the_mean_frequency_K": 517, "widest_gap_cm-1": 298, "branch_groups": [{"branches": 9, "range_cm-1": [0, 109], "kinetic_energy_percent": {"F": 45, "Rb": 33, "Au": 22}}, {"branches": 3, "range_cm-1": [195, 222], "kinetic_energy_percent": {"F": 100}}, {"branches": 3, "range_cm-1": [232, 247], "kinetic_energy_percent": {"F": 99}}, {"branches": 2, "range_cm-1": [264, 278], "kinetic_energy_percent": {"F": 86, "Au": 14}}, {"branches": 1, "range_cm-1": [285, 291], "kinetic_energy_percent": {"F": 83, "Au": 17}}, {"branches": 3, "range_cm-1": [589, 598], "kinetic_energy_percent": {"F": 100}}, {"branches": 3, "range_cm-1": [619, 658], "kinetic_energy_percent": {"F": 82, "Au": 18}}], "zero_point_energy_meV_per_atom": 50.1, "vibrational_free_energy_meV_per_atom": {"50 K": 49, "100 K": 44, "200 K": 26, "298 K": -1, "600 K": -123, "1000 K": -342}, "vibrational_entropy_J_per_K_mol_atoms": {"50 K": 5.4, "100 K": 12.1, "200 K": 22.7, "298 K": 30.4, "600 K": 46.1, "1000 K": 58.4}, "isochoric_heat_capacity_J_per_K_mol_atoms": {"50 K": 7.3, "100 K": 12.4, "200 K": 18.0, "298 K": 20.8, "600 K": 23.6, "1000 K": 24.5}, "isochoric_specific_heat_at_298_K_J_per_g_K": 0.419, "mean_on_site_force_constant_N_per_m": {"Rb": 30, "Au": 1010, "F": 159}, "rms_displacement_along_one_axis_at_298_K_Å": null, "rms_displacement_along_one_axis_at_0_K_Å": {"Rb": 0.055, "Au": 0.038, "F": 0.074}, "rms_displacement_by_axis_at_298_K_Å": null}, "ground_state": {"method": "r²SCAN", "program": "dft", "energy_above_hull_meV_per_atom": 0, "magnetic_order": "none"}, "notes_on_the_results": {"notes": ["The zone's boundary is listed only where a wave doubles the cell. The softest mode there has 49% of its kinetic energy on Au, 28% on F and 22% on Rb, and moves the atoms mostly along c.", "In the interpolation, a few waves near zero frequency give 16% of the atoms' mass-weighted mean square displacement when warm. So the displacements at 298 K are unsettled and may be far off, and those at 0 K and the sums at 50 to 200 K are less sure than the rest.", "The dispersion's lines are in the reciprocal axes of the conventional cell, and run from Γ up to the wave that doubles the primitive cell. A point with * is interpolated, which is least sure for the lowest branches, and can make a real mode imaginary. At ζ = 0 the longitudinal modes have their shift for that direction. Here the interpolation may well make the lowest modes too soft."]}, "run_times": {"this_property": ["r²SCAN single point, 43 runs: from 9 s (8 atoms, 128 k-points) to 28 s (16 atoms, 64 k-points) on 4 vCPUs (AMD EPYC), summing to 15 min.", "r²SCAN single point, 16 runs (32 atoms, 32 k-points): 14 to 20 s each on 16 vCPUs (AMD EPYC), summing to 4.6 min.", "r²SCAN DFPT permittivity and Born charges with their ground state (8 atoms, 128 k-points, further k-points of its own for the field's response): 10 s on 16 vCPUs (AMD EPYC).", "phonopy, phonon spectrum and thermal properties from given force constants (8 atoms): 2 s on 4 vCPUs (AMD EPYC).", "phonopy, phonon density of states from given force constants (8 atoms): 2 s on 4 vCPUs (AMD EPYC).", "phonopy, phonon dispersion from given force constants (8 atoms): 2 s on 4 vCPUs (AMD EPYC).", "Together these used 2.3 vCPU-hours."]}}